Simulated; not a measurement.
{"formula": "Si3As4", "space_group": "P-43m", "property": "electric field gradients and quadrupole couplings", "method": {"name": "r²SCAN", "program": "dft", "known_error": "In our tests on 74 crystals, 83 quadrupole couplings of various elements lay typically 10% from the measured ones, and within 25% four times in five, though small ones can be far off."}, "notes": ["The gradients are for atoms at rest. Vzz is the tensor's principal value of largest size. A coupling is the size of eQVzz/h, for the isotope's tabulated quadrupole moment Q (Stone, IAEA, INDC(NDS)-0833, 2021)."], "values": {"sites": {"Si": {"Vzz_1e21_V_per_m2": -0.2, "asymmetry": 0.0}, "As": {"Vzz_1e21_V_per_m2": -11.0, "asymmetry": 0.0, "Vzz_axis": "along ⟨111⟩", "isotope": "75As", "quadrupole_coupling_size_MHz": 82.7, "highest_NQR_line_MHz": 41.3}}}, "structure": {"cell": {"a": 5.328}, "sites": [["Si", "3c", 0, 0.5, 0.5], ["As", "4e", 0.224, 0.224, 0.224]], "relaxed_in": "r²SCAN", "starting_structure": "a calculated one from the Materials Project"}, "ground_state": {"method": "r²SCAN", "program": "dft", "energy_above_hull_meV_per_atom": 68, "magnetic_order": "none"}, "notes_on_the_results": {"notes": ["Among the atoms of As, Vzz lies along 4 different directions.", "By Löwdin's projections, As's p orbital along the axis of Vzz holds 1.33 electrons, and the two across it 1.08 each on average. These counts move charge from anions to cations, so they compare only between sites with like neighbours, and to about 0.03 electron. In our tests such counts followed large changes of a gradient, but not always those of about 10%.", "The remaining notes are on the crystal's structure and ground state.", "At its size, the gap in r²SCAN is typically 20 to 40% too narrow, by our tests, and can be under half the real one."]}, "run_times": {"this_property": ["r²SCAN single point with electric field gradients (7 atoms, 256 k-points): 7 s on 4 vCPUs (AMD EPYC).", "r²SCAN single point (7 atoms, 256 k-points): 7 s on 4 vCPUs (AMD EPYC).", "Together these used 56 vCPU-seconds."]}}